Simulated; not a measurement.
{"formula": "GaVF4", "space_group": "C2/c", "property": "effective masses", "method": {"name": "r²SCAN+U without spin–orbit coupling or phonons, as the bare bands' conductivity masses, averaged over each edge's carriers at 300 K", "program": "The DFT code and BoltzTraP2 26.3.1"}, "notes": ["A carrier's mass is the harmonic mean over directions.", "The distance to the next band is the least at one k-point, among the states within 0.1 eV of the edge.", "A density-of-states mass is that of one band with both spins which would hold as many carriers.", "The moments are held in their order, which a real crystal may have lost at 300 K. Another order, even of nearly the same energy, can halve or double a heavy mass.", "These masses can depend strongly on the U, and with the same U two codes differed by a quarter in one of our tests. Real carriers in such a crystal may hop as small polarons, which are left out.", "Coordinates of k are in the reciprocal axes of the conventional cell.", "The remaining notes are on the crystal's structure and ground state.", "In our tests on five chlorides and bromides, the gap in r²SCAN with a U was up to 1.5 eV too narrow. We have tested no fluoride, whose gap may be several eV too narrow.", "r²SCAN+U can choose the wrong magnetic order, or give one to a crystal that really has none."], "caution": "Some of these results are doubtful; see the notes after them.", "structure": {"cell": {"a": 12.701, "b": 4.925, "c": 5.533, "beta": 106.62}, "sites": [["Ga", "4e", 0, 0.2427, 0.25], ["V", "4c", 0.25, 0.25, 0], ["F", "8f", 0.1053, 0.0995, 0.938], ["F", "8f", 0.206, 0.4458, 0.6677]], "relaxed_in": "r²SCAN+U (U = 1 eV on V)", "starting_structure": "a calculated one from the Alexandria database"}, "values": {"electron_mass_mₑ": 19, "electron_masses_by_direction_mₑ": {"at 10° from a": 11, "along b": 28, "at 10° from the normal to the ab plane": 32}, "electron_density_of_states_mass_mₑ": 13, "effective_density_of_conduction_states_at_300_K_per_cm3": 1.2e+21, "conduction_bottom_at": "near k = (0, 0.4, 0)", "distance_to_the_next_conduction_band_of_its_spin_eV": 0.0, "distance_to_the_conduction_bottom_of_the_other_spin_eV": 1.31, "hole_mass_mₑ": 5.8, "hole_masses_by_direction_mₑ": {"at 5° from c": 4.0, "along b": 4.4, "at 5° from the normal to the bc plane": 24}, "hole_density_of_states_mass_mₑ": 5.4, "effective_density_of_valence_states_at_300_K_per_cm3": 3.1e+20, "valence_top_at": "Γ", "distance_to_the_next_valence_band_of_its_spin_eV": 0.0, "distance_to_the_valence_top_of_the_other_spin_eV": 0.02}, "ground_state": {"method": "r²SCAN+U", "program": "dft", "energy_above_hull_meV_per_atom": 111, "magnetic_order": "ferromagnetic", "kind_of_order_is_decided_in_this_method": false}, "notes_on_the_results": {"notes": ["The remaining notes are on the crystal's structure and ground state.", "The magnetic order is undecided, since the lowest states are too close to rank with confidence.", "The gap depends on the order: in r²SCAN+U and on the same k-points, another state, with opposed spins and no net moment, has a gap that is 0.07 eV wider."], "on_the_method": {"known_error": "We have no test on magnets or on bands as narrow as its electrons' and holes', whose masses depend strongly on the functional and the U, and whose real carriers often hop as small polarons."}}, "run_times": {"this_property": ["r²SCAN+U single point with band energies, 6 runs (12 atoms, 240 k-points, spin-polarised): from 11 s (bands at 1 k-point) to 38 s (bands at 320 k-points) on 16 vCPUs (AMD EPYC), summing to 2.5 min.", "BoltzTraP2, band interpolation and Boltzmann transport (12 atoms, 7 bands, 595 irreducible k-points): 10 s on 4 vCPUs (AMD EPYC).", "Together these used 41 vCPU-minutes."]}}